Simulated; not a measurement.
{"formula": "CaLa2CrO6", "space_group": "P-1", "property": "dielectric response", "method": {"name": "r²SCAN+U (U = 1 eV on Cr) finite displacements for the vibrations and the Born charges, by forces and Berry phases, and HSE06 perturbation theory for the electronic permittivity, at 0 K, in its magnetic order", "program": "dft", "known_error": "In our tests of this method on magnetic insulators in which HSE06 gave a value, most of them with a U, the electronic permittivity was typically 5% from the measured one (12 crystals, whose mean errors reached 10%), and the static one typically 7% (15, many measured at room temperature, whose mean errors reached 21%)."}, "notes": ["Perturbation theory here doesn't take r²SCAN with spin, so the electronic permittivity is HSE06's, on the same structure.", "The indices and the reflectance, at normal incidence, hold well below the gap and above the vibrations, and the polarisability is by Clausius and Mossotti's relation. A single permittivity is a mean over directions, and the single index and the reflectance follow from the mean electronic permittivity. The principal indices are listed lowest first, and the birefringence is their spread.", "Tensors have x along a and y in the plane of a and b, and a Born tensor is that of the atom at its site's listed position, with a row for each direction of the field. An element's sites are numbered in the structure's order.", "The listed frequencies are harmonic, at Γ and transverse, with each degenerate set given once. Stability away from Γ wasn't calculated.", "The remaining notes are on the crystal's structure and ground state.", "r²SCAN+U can choose the wrong magnetic order, or give one to a crystal that really has none.", "With a U, an order of the d orbitals can distort a crystal far more than it really does."], "caution": "Some of these results are doubtful; see the notes after them.", "structure": {"cell": {"a": 5.549, "b": 5.674, "c": 5.761, "alpha": 91.7, "beta": 118.74, "gamma": 118.54}, "sites": [["Ca", "1a", 0, 0, 0], ["La", "2i", 0.4906, 0.2494, 0.7283], ["Cr", "1g", 0, 0.5, 0.5], ["O", "2i", 0.1161, 0.808, 0.3412], ["O", "2i", 0.1283, 0.3397, 0.3283], ["O", "2i", 0.4467, 0.7196, 0.828]], "relaxed_in": "r²SCAN+U (U = 1 eV on Cr)", "starting_structure": "a calculated one from the Alexandria database"}, "values": {"static_permittivity": 34.3, "electronic_permittivity": 4.71, "ionic_permittivity": 29.6, "refractive_index": 2.17, "principal_refractive_indices": [2.113, 2.187, 2.211], "birefringence": 0.098, "reflectance_below_the_gap": 0.136, "electronic_polarisability_Å3_per_formula_unit": 17.4, "static_permittivity_tensor": [[46.0, -14.6, 5.0], [-14.6, 30.6, -0.1], [5.0, -0.1, 26.3]], "electronic_permittivity_tensor": [[4.8, -0.03, -0.03], [-0.03, 4.49, 0.1], [-0.03, 0.1, 4.85]], "born_charges_e": [{"site": "Ca", "mean": 2.8, "tensor": [[2.69, 0.01, -0.16], [0.06, 2.63, 0.04], [0.17, 0.26, 3.07]]}, {"site": "La", "mean": 4.24, "tensor": [[4.08, -0.02, -0.14], [-0.09, 4.2, 0.04], [-0.51, -0.25, 4.44]]}, {"site": "Cr", "mean": 4.84, "tensor": [[5.7, -0.07, -0.2], [0.08, 3.78, 0.3], [0.6, 0.84, 5.04]]}, {"site": "O1", "mean": -2.54, "tensor": [[-2.23, -0.09, 0.23], [-0.07, -3.16, 0.1], [0.14, 0.1, -2.25]]}, {"site": "O2", "mean": -2.76, "tensor": [[-3.54, 0.33, 0.57], [0.3, -2.32, 0.01], [0.47, -0.08, -2.41]]}, {"site": "O3", "mean": -2.76, "tensor": [[-2.51, -0.19, -0.48], [-0.21, -1.93, -0.32], [-0.48, -0.32, -3.84]]}], "infrared_active_frequencies_cm-1": [96, 163, 176, 222, 243, 278, 298, 323, 341, 389, 408, 423, 484, 511, 557], "permittivity_that_each_adds": [13.9, 2.52, 3.48, 1.1, 2.05, 0.45, 0.66, 1.44, 1.1, 0.7, 0.28, 0.62, 0.32, 0.51, 0.39], "other_optical_frequencies_cm-1": [87, 107, 138, 164, 190, 319, 380, 401, 443, 482, 534, 694], "highest_polar_longitudinal_frequency_cm-1": 717}, "ground_state": {"method": "r²SCAN+U", "program": "dft", "energy_above_hull_meV_per_atom": 56, "magnetic_order": "antiferromagnetic"}, "notes_on_the_results": {"notes": ["Of the 29.6 that the ions add to the mean permittivity, 13.9 comes from the vibration at 96 cm⁻¹ (kinetic energy 60% O and 30% La), 3.48 from that at 176 cm⁻¹ (42% O, 33% La and 16% Cr) and 2.52 from that at 163 cm⁻¹ (41% O, 35% La and 16% Cr). The polar vibrations' mean frequency, weighted by what each adds and taken over inverse squares, is 127 cm⁻¹.", "The lowest optical vibration's kinetic energy is 56% La and 44% O, and the highest one's 100% O.", "Where the gap without exact exchange is narrow or closed, as it is here, HSE06's electronic permittivity can be far off.", "The structure's symmetry forbids piezoelectricity.", "For comparison, the crystal was relaxed again and calculated wholly in PBEsol, with a U of 2.8 eV on Cr. Its volume there is 1.9% smaller. Its gap on the k-mesh is then 0.79 eV. That gives a mean electronic permittivity of 5.80 and a static one of 35.8, with the lowest vibration at 91 cm⁻¹. That relaxation, and any run in PBEsol with phonons or Berry phases, count in this record's times, but not in its values.", "The remaining notes are on the crystal's structure and ground state.", "The crystal's relaxation began in space group R-3 with 10 atoms in the primitive cell, and didn't keep that symmetry.", "In our tests on oxides of tetravalent or pentavalent Cr, so narrow a gap in r²SCAN with a U was typically a quarter of HSE06's. So it may be several times too narrow, though the only one that we could set against measurement was too wide."]}, "run_times": {"this_property": ["r²SCAN+U finite-difference Γ-point phonons with their ground state (20 atoms, 90 k-points, spin-polarised): 22 min on 16 vCPUs (Intel Xeon).", "r²SCAN+U single point with Berry-phase polarisation, 31 runs (20 atoms, 245 k-points, spin-polarised): 55 s to 3.9 min each on 16 vCPUs, summing to 67 min.", "HSE06 single point (20 atoms, 36 k-points, spin-polarised): 9.1 min on 16 vCPUs (AMD EPYC).", "HSE06 DFPT permittivity and Born charges with their ground state (20 atoms, 36 k-points, further k-points of its own for the field's response, spin-polarised): 14 min on 32 vCPUs (Intel Xeon).", "PBEsol+U single point, 4 runs (20 atoms, spin-polarised): from 11 s (24 k-points, light settings) to 21 s (36 k-points) on 4 vCPUs (AMD EPYC), summing to 65 s.", "PBEsol+U single point, 2 runs (20 atoms, spin-polarised): 22 s (192 k-points) and 24 s (150 k-points) on 16 vCPUs (AMD EPYC).", "PBEsol+U search for the lowest filling of the orbitals, 2 runs (20 atoms, 12 k-points, spin-polarised, light settings): 10 s to 2.9 min each on 4 vCPUs (AMD EPYC).", "PBEsol+U relaxation (20 atoms, 72 k-points, spin-polarised, 7 steps): 33 s on 16 vCPUs (AMD EPYC).", "PBEsol+U single point with band energies, 2 runs (20 atoms, 150 k-points, spin-polarised): 24 s (bands at 53 k-points) and 39 s (bands at 275 k-points) on 16 vCPUs (AMD EPYC).", "PBEsol+U DFPT Γ-point phonons, permittivity and Born charges with their ground state (20 atoms, 150 k-points, further k-points of its own for the field's response, spin-polarised): 7.1 min on 16 vCPUs (Intel Xeon).", "Together these used 36 vCPU-hours."]}}